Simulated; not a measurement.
{"step": "Pt(CH3)2(Cp)* → Pt(CH3)2* + (Cp)*", "abbreviations": {"Cp": "cyclopentadienyl, C5H5"}, "face": "PtSi(011)", "about": "Part of a network of reactions for the thermal atomic layer deposition of PtSi on itself. The slab was cut from the crystal at rev-vdW-DF2's lattice (a = 5.657, b = 3.626, c = 5.967 Å), and is 8.2 Å thick, with its lowest 50% of atoms held and Si outermost. In rev-vdW-DF2 it had the lowest surface energy of 37 endings of 9 low-index faces that aren't polar, each in its smallest cell, at chemical potentials midway between those of the film's equilibria with its two neighbouring solids. In rev-vdW-DF2's tests of this slab with Cl, CO and an adatom, a finer k-mesh than the energies' moved an energy of adsorption by up to 0.02 eV (1.4%), and more held layers by 0.11 eV (9.7%), where the percentages are of those energies' mean size.", "method": "Plane-wave PAW DFT in our DFT code. rev-vdW-DF2 made the structures and vibrations, from starts that learned potentials proposed, and r²SCAN+rVV10, optB88-vdW and RPBE are single points on those structures. optB88-vdW is close kin to rev-vdW-DF2, so their agreement shows little, and RPBE has no dispersion, so it binds large fragments too weakly. A star marks what is adsorbed. Each fragment is alone in its cell on a clean face, where a film that grows is crowded and rough. Energies are electronic, with no zero-point energy unless they say so. The slab is Pt48Si48, with its lowest 48 atoms held, in a cell of 1.58 nm² by 25 Å, with a dipole correction. Its k-mesh is 2×2 shifted for structures and 2×2 shifted for energies, which are extrapolated from a Gaussian smearing of 0.2 eV. Each energy had a search for lower electronic states. rev-vdW-DF2's also tested for a magnet, and the other methods have spin only where it found one. Wavenumbers are with the slab held still, so by the reduced mass the stretch of a bond to one of its atoms is too low, by up to about half where that atom is much the lighter. Reactants and products are each at their lowest found, and apart, from runs that aren't among those timed here. Atoms count as bonded within 1.22 times the sum of their covalent radii plus 0.1 Å, and hollows of different stacking aren't told apart.", "search": "The learned potential PET-MAD began 32 scans, and refined the lowest, which it also tried at 24 other places. Another learned potential climbed from 32 copies of the lowest tops. A second search began from a low pose of Pt(CH3)2(Cp)* that DFT had relaxed. DFT tried 3 of the lowest paths, and a lower one may exist. Moves between sites and conformers are taken to be faster than the step. One calculator jumped between all these structures, which is the likely cause of any warning on its trajectory's energy.", "known_errors": ["Against 15 barriers of small molecules on Ru, Rh, Ir and NiAl, derived from measurements (three are those of functionals that match molecular beams, one of them RPBE), the mean absolute error was 0.41 eV (46% of the mean size) in rev-vdW-DF2, 0.50 (55%) in r²SCAN+rVV10, 0.35 (39%) in optB88-vdW and 0.16 (18%) in RPBE. On average rev-vdW-DF2 put the 7 from the gas 0.56 eV (77%) too low, the 5 splittings on the surface 0.29 eV (31%) too low and the 3 recombinations 0.28 eV (22%) too high. In rev-vdW-DF2, 29 differences between them of over 0.2 eV (0.87 on average) were 58% off, and 86% had the right sign. So rev-vdW-DF2 missed our pass mark (0.2 eV and 25%, with differences under 50% off and 85% right in sign). RPBE met it. Trends between faces are barely tested. No measured case had a halogen, a precursor or a large ligand, or was on Mo or a silicide.", "In all 26 whole reactions that were checked against tabulated enthalpies (of metal halides, carbonyls and RuO₄), all four methods put the way from the gaseous precursor to the film too far uphill, by a mean 1.6 to 1.9 eV a molecule (47% to 57% of the mean size). Their spread doesn't show this error, and how it's shared among the steps is unknown.", "A random 162 steps were searched again on PET-MAD alone, about three times as hard and from another seed. In rev-vdW-DF2 its top was over 0.1 eV lower (about 14% of a typical barrier) in 24, and that much higher in 11. Only 10 of the lower ones were converged saddles that lead to the products, and those were at most 0.5 eV lower.", "As a test of the program alone, VASP made r²SCAN+rVV10 single points on the same structures for 1099 steps of smaller fragments without spin. Its barriers differed from our DFT code's by a mean 0.004 eV (0.6% of their mean size), and by at most 0.03."], "outcome": "The top is a saddle that was converged on DFT's forces, with a negative curvature along its mode. DFT relaxations from its two sides gave the structures before and after it. Those could stop at 0.05 eV/Å, so either may be a shelf and no true minimum.", "top_above_the_reactants_eV": {"rev-vdW-DF2": 0.25, "r²SCAN+rVV10": 0.24, "optB88-vdW": 0.28, "RPBE": 0.26, "range": "0.04 eV, 16% of their mean size (0.04 eV without RPBE)"}, "reaction_energy_eV": {"rev-vdW-DF2": -0.56, "r²SCAN+rVV10": -0.66, "optB88-vdW": -0.49, "RPBE": -1.01, "range": "0.52 eV, 76% of their mean size (0.17 eV without RPBE)", "signs": "agree"}, "rates": {"about": "By transition-state theory, at kT/h over the highest in free energy of the top and the two sides, with no tunnelling, diffusion or count of equivalent paths. Where two fragments meet, a constant is per site, and is to be multiplied by both coverages. The adsorbate's atoms vibrate harmonically on a rigid slab, with imaginary modes and those under 50 cm⁻¹ raised to that, which understates the entropy of what is loosely bound.", "°C": [200, 300, 400], "forward": {"rev-vdW-DF2_zero_point_change_to_the_top_eV": -0.04, "rev-vdW-DF2_prefactor_over_the_top_at_300_°C_per_s": "6.6e+12", "log10_rate_constant_per_s": {"rev-vdW-DF2": [10.6, 11.0, 11.3], "r²SCAN+rVV10": [10.7, 11.1, 11.4], "optB88-vdW": [10.2, 10.7, 11.1], "RPBE": [10.4, 10.9, 11.2], "range": [0.5, 0.4, 0.3], "range_without_RPBE": [0.5, 0.4, 0.3]}}, "backward": {"rev-vdW-DF2_zero_point_change_to_the_top_eV": 0.01, "rev-vdW-DF2_prefactor_over_the_top_at_300_°C_per_s": "6.8e+11", "log10_rate_constant_per_s": {"rev-vdW-DF2": [3.1, 4.7, 5.7], "r²SCAN+rVV10": [2.2, 3.9, 5.0], "optB88-vdW": [3.5, 5.0, 6.0], "RPBE": [-1.8, 0.6, 2.3], "range": [5.3, 4.4, 3.7], "range_without_RPBE": [1.3, 1.1, 1.0]}}}, "in_rev-vdW-DF2": {"apart": {"Pt(CH3)2(Cp)*": "Pt to 2 Pt and 1 Si; C to 1 Si (×2)", "Pt(CH3)2*": "Pt to 2 Pt and 2 Si", "(Cp)*": "C to 1 Si (×2); C to 1 Pt"}, "along_the_path": {"before": {"eV_against_the_top_on_the_structures_mesh": -0.24, "parting_Pt1–C10_Å": 2.21, "bonded": "Pt to 2 Pt and 1 Si; C to 1 Si (×2)"}, "top": {"eV_against_the_top_on_the_structures_mesh": 0.0, "parting_Pt1–C10_Å": 2.69, "bonded": "Pt to 2 Pt and 2 Si; C to 1 Si (×2)"}, "after": {"eV_against_the_top_on_the_structures_mesh": -0.1, "parting_Pt1–C10_Å": 3.04, "bonded": "Pt to 3 Pt and 2 Si; C to 1 Pt; C to 1 Si (×2)"}}, "at_the_top": {"bonds_to_the_slab_Å": {"Pt1–Si(s)": [2.3, 2.91], "Pt1–Pt(s)": [2.83, 2.91], "C12–Si(s)": [1.94], "C18–Si(s)": [1.95]}, "own_bonds_Å": {"Pt1–C2": 2.08, "Pt1–C6": 2.09, "C10–C12": 1.53, "C12–C14": 1.49, "C14–C16": 1.35, "C10–C18": 1.54, "C16–C18": 1.5}, "bader_charge_e": -1.49, "bader_charges_e": {"Pt1": -0.2, "C2": -0.08, "C6": -0.1, "C10": -0.14, "C12": -0.57, "C14": -0.04, "C16": -0.05, "C18": -0.56}, "work_function_eV": {"clean": 5.07, "with_it": 4.54}, "d_band_centre_of_the_bonded_atoms_when_clean_eV": -3.4, "largest_move_of_a_slab_atom_Å": 0.13, "wavenumbers_cm-1": "54i 57 78 93 102 113 132 143 156 167 200 222 235 260 359 486 512 520 622 688 739 749 766 785 807 810 841 898 913 926 963 1013 1021 1038 1087 1149 1188 1211 1218 1229 1310 1394 1399 1410 1417 1551 2935 2935 2959 2969 3023 3030 3038 3044 3071 3085 3107", "structure_Å": "Pt1 0.00 0.00 0.94; C2 0.08 1.54 2.34; H3 -0.83 2.16 2.29; H4 0.96 2.15 2.09; H5 0.17 1.12 3.35; C6 -0.65 -1.22 2.50; H7 -1.53 -0.78 3.00; H8 0.16 -1.33 3.23; H9 -0.91 -2.19 2.07; C10 2.53 -0.35 1.78; H11 1.82 -0.17 2.59; C12 3.11 -1.76 1.82; H13 2.53 -2.47 2.43; C14 4.52 -1.54 2.28; H15 5.21 -2.35 2.52; C16 4.84 -0.22 2.29; H17 5.83 0.18 2.53; C18 3.71 0.64 1.82; H19 3.52 1.54 2.41; Si(s) -0.18 -0.39 -1.94; Pt(s) 0.04 1.94 -1.23; Pt(s) 2.15 -0.09 -0.91; Si(s) -1.94 0.72 -0.07; Si(s) 2.97 -2.24 -0.05; Si(s) 4.13 1.10 -0.03"}}, "doubts": ["Some of these results are doubtful; see the notes after them."], "notes_on_the_results": {"doubts": ["Pt(CH3)2* has a pose 0.10 eV lower in rev-vdW-DF2 that counts as broken, though its Pt–C distance is only 2.73 Å, so its energy depends on where a bond is taken to end."]}, "run_times": ["a search for a fragment's poses with the learned potential PET-MAD (115 atoms): 1,064 s on 16 vCPUs (AMD EPYC).", "a search for a step's saddles with the learned potential PET-MAD, 2 runs (115 atoms): 2,018 to 2,243 s each on 16 vCPUs (AMD EPYC).", "rev-vdW-DF2 search for a saddle and its ends in our DFT code, with the learned potential PET-MAD choosing the steps, 3 runs (115 atoms): 511 to 1,922 s each on 16 vCPUs (AMD EPYC, Intel Xeon).", "rev-vdW-DF2 relaxation of a slab in our DFT code (96 atoms): 43 s on 16 vCPUs (AMD EPYC).", "rev-vdW-DF2 single point on a slab in our DFT code, with a search for lower electronic states, 3 runs (96 to 115 atoms): 25 to 597 s each on 16 vCPUs (AMD EPYC, Intel Xeon).", "r²SCAN+rVV10 single point on a slab in our DFT code, with a search for lower electronic states, 2 runs (96 to 115 atoms): 137 to 684 s each on 16 vCPUs (AMD EPYC, Intel Xeon).", "optB88-vdW single point on a slab in our DFT code, with a search for lower electronic states, 2 runs (96 to 115 atoms): 42 to 55 s each on 16 vCPUs (AMD EPYC).", "RPBE single point on a slab in our DFT code, with a search for lower electronic states, 2 runs (96 to 115 atoms): 25 to 66 s each on 16 vCPUs (AMD EPYC, Intel Xeon).", "searches for saddles and their ends with a learned potential, and not DFT (115 atoms): 39 s on one shared H100.", "rev-vdW-DF2 force constants of an adsorbate by finite differences in our DFT code, 4 runs (115 atoms): 838 to 1,967 s each on 16 vCPUs (AMD EPYC, Intel Xeon)."]}